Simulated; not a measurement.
{"formula": "Ti3Te2Se2", "space_group": "C2/m", "property": "magnetic ordering temperature, exchange couplings and magnons", "method": {"name": "r²SCAN linear response, with a classical Monte Carlo", "program": "The DFT code and UppASD 6.0.2"}, "notes": ["The spins are turned slightly, with all the electrons free to relax, and the energy is mapped on E = −Σ J e·e over pairs of unit vectors, so a positive J favours parallel spins.", "The Curie–Weiss temperature is much rougher than an ordering temperature, and can have the wrong sign where couplings compete.", "A coupling's neighbours are the number of such pairs that an atom of its first site has, on average.", "An element's sites are numbered as they come in the structure.", "The values leave out spin–orbit coupling.", "The remaining notes are on the crystal's structure and ground state.", "Without a U, r²SCAN can turn an insulating sulfide or selenide with moments into a metal, as r²SCAN did GaV₄S₈ in our tests, though most such metals had no gap in HSE06 either."], "caution": "Some of these results are doubtful; see the notes after them.", "values": {"curie_temperature_K": 275, "mean_field_temperature_K": 374, "curie_weiss_temperature_K": -201, "model_keeps_the_order": true, "magnon_bandwidth_meV": 341, "spin_wave_stiffness_meV_Å2": 3130, "exchange_stiffness_pJ_per_m": 4.0, "mean_spins_with_what_they_induce_μB": {"Ti1": 1.0, "Ti2": 0.75}, "chief_couplings": [{"pair": "Ti2–Ti2", "distance_Å": 3.19, "neighbours": 2, "spins": "parallel", "J_meV": 12.1}, {"pair": "Ti2–Ti2", "distance_Å": 3.71, "neighbours": 2, "spins": "parallel", "J_meV": 0.8}, {"pair": "Ti2–Ti2", "distance_Å": 4.53, "neighbours": 2, "spins": "parallel", "J_meV": 3.8}, {"pair": "Ti2–Ti2", "distance_Å": 7.25, "neighbours": 1, "spins": "parallel", "J_meV": -2.3}, {"pair": "Ti1–Ti2", "distance_Å": 3.62, "neighbours": 2, "spins": "opposed", "J_meV": -3.9}, {"pair": "Ti1–Ti2", "distance_Å": 3.72, "neighbours": 4, "spins": "opposed", "J_meV": -7.9}, {"pair": "Ti1–Ti2", "distance_Å": 5.19, "neighbours": 4, "spins": "opposed", "J_meV": -19.2}, {"pair": "Ti1–Ti2", "distance_Å": 6.44, "neighbours": 4, "spins": "opposed", "J_meV": 3.5}, {"pair": "Ti1–Ti1", "distance_Å": 3.71, "neighbours": 2, "spins": "parallel", "J_meV": -4.1}]}, "structure": {"cell": {"a": 12.697, "b": 3.715, "c": 6.725, "beta": 99.43}, "sites": [["Ti", "2a", 0, 0, 0], ["Ti", "4i", 0.2501, 0, 0.8069], ["Te", "4i", 0.1324, 0, 0.3759], ["Se", "4i", 0.3845, 0, 0.139]], "relaxed_in": "r²SCAN", "starting_structure": "a calculated one from the Alexandria database"}, "ground_state": {"method": "r²SCAN", "program": "dft", "energy_above_hull_meV_per_atom": 64, "magnetic_order": "ferrimagnetic"}, "notes_on_the_results": {"notes": ["In this calculation it is a metal.", "All of one atom's couplings add up to: Ti1 +103, Ti2 +93.1 meV. In such a sum each counts as positive where it favours this order. The model fades them out between 12 and 24 Å, and each sum is of the faded ones, though the chief couplings are given whole. In the model, parallel spins lie 69 meV per spin above this order, with the structure held.", "In the model this order is stable against every small turn, so no spiral, canting or other order lies lower.", "Moments this small change their size as they turn, which the model leaves out, so the temperatures may be wrong by a factor of two or more. In a ferrimagnet the Curie–Weiss temperature describes only the susceptibility far above the transition, and says little about the transition itself.", "The magnons are from linear spin-wave theory without anisotropy. Their stiffness is the geometric mean of three principal values that run from 1300 to 7000 meV Å². The higher magnons would be broadened by the electrons' spin flips. The model holds these small moments at a fixed size, so its magnons may be far off.", "The response is on a k-mesh of 640 points, with a smearing of 0.1 eV.", "A metal's distant couplings converge slowly. In our test on 142 metals of up to 16 atoms, by the force theorem, a k-mesh 1.5 times as fine, with the couplings faded out by 36 Å, changed the mean-field temperature by a median 1%. It changed those stiffnesses and magnon speeds that we would give as values by a median 3%, and one in ten by over 14%, and it reversed the order's stability against small turns in 9 of the metals.", "The remaining notes are on the crystal's structure and ground state.", "The crystal lies 64 meV per atom above another structure of this formula, one from the Materials Project in space group C2/m too but with its atoms arranged differently.", "Only some starts reach its moments, and DFT often gives such a metal moments that the real one lacks, so this one's may not be real."]}, "run_times": {"this_property": ["r²SCAN single point (7 atoms, 96 k-points, spin-polarised, light settings): 19 s on 4 vCPUs (Intel Xeon).", "r²SCAN single point with exchange couplings (7 atoms, 640 k-points, spin-polarised): 7.3 min on 16 vCPUs (Intel Xeon).", "UppASD, classical Heisenberg Monte Carlo temperature scan with the model's ground state and spin waves (3 spins and 1,672 couplings per cell, supercells of some thousands of spins): 7.2 min on 2 vCPUs (AMD EPYC).", "Together these used 2.2 vCPU-hours."]}}